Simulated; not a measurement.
{"property": "core-level binding energies and their shifts (XPS)", "surface": "bare NiSi(010), in the setting Pnma, whose b is the shortest axis", "species": "SiMe3Cl (chlorotrimethylsilane), after a reaction on the surface. It is split into C3H9Si (bonded to the surface's Si) and Cl (bonded to the surface's Si). Within the adsorbate 1 Si–Cl bond opened.", "structure_from": "r²SCAN+rVV10 in our DFT code relaxed it, after a search with a learned potential. That search was for the whole adsorbate and met this product on the way, so other products may lie lower, and the barrier to it wasn't calculated. In that functional it lies at -1.73 eV from the clean slab and the free adsorbate.", "series": ["Core levels of the products of the adsorption of trimethylsilyl compounds, Me3SiX, on bare NiSi(010), in the setting Pnma, whose b is the shortest axis, changing the group X", "Core levels of the products of the adsorption of the methylchlorosilanes on bare NiSi(010), in the setting Pnma, whose b is the shortest axis, changing the number of Cl", "Core levels of the products of the adsorption of SiMe3Cl on bare silicides and aluminides, changing the compound"], "slab": "The slab was cut from the bulk crystal, with 5 atomic layers. The lowest 2 are held at the bulk's places. Here its cell has 40 Ni, 41 Si, 3 C, 9 H and Cl in all, on 1.13 nm², which makes 0.89 of the added species per nm². This five-layer slab takes a (1×2) distortion of up to 0.5 Å, which is calculated and not a measured one, and an adsorbate can change it. The clean face is metastable, as a rearranged form of a slab of 80 atoms lies about 0.1 eV lower in r²SCAN+rVV10.", "definition": "A binding energy is the energy that takes one electron out of that atom's core shell, with the other electrons relaxed and the nuclei held, as in the main line of an X-ray photoelectron spectrum (XPS). It counts from the Fermi level. For a shift from a gas, the clean face's work function is added. A shift is this line less the other, so that a positive one is a higher binding energy. Its initial-state part is the change in the depth of the shell's Kohn–Sham level without a hole, and its final-state part is the rest, which is negative where the hole is better screened. Satellites, multiplets and vibrations are left out.", "method": "Plane-wave PAW DFT in VASP 6.6.1, in r²SCAN, RPBE and PBEsol, all on that one structure, with a cutoff of 450 eV, real-space projectors, Gaussian smearing of 0.15 eV, a shifted 3×3 mesh, and the Coulomb kernel cut off across the vacuum. The PAW files are Ni, Si_GW, C, H and Cl_GW. Each energy is the difference of two self-consistent total energies, with and without the hole (ΔSCF). The hole is spherical and has no spin, and the rest of the core is frozen. The runs have no spin. The electron goes to the Fermi level. Our own classical correction, for a charge and its mirror image with the calculated dipole, takes out the repulsion of the hole's periodic images. Charges are Bader's, from critic2, and count the hole's own. They're only a rough guide to a shift, since a hole makes its atom's basin swell, and the border between two atoms of one element moves easily. So a species' gain of Bader electrons overstates what the hole draws from the slab, most of all where its atom is bonded to the surface. A bond here is a distance within about 0.4 Å of the sum of two covalent radii. For H that is 0.3 Å, so a line's fragment may be named without an H that bridges to the surface.", "scale": "The calculation gives only differences, so each functional is made to match one measured line of each element, which no shift depends on: Si 2p3/2 at 107.1 eV in SiH4 gas (our estimate from the 107.3 eV that Ozaki et al., 2016 give for Si 2p, which we take for the doublet's centre); Cl 2p3/2 at 207.39 eV in HCl gas (as given by Beach, 1985); C 1s at 290.84 eV in CH4 gas (as given by Wang and Chong, 2025); Ni 2p3/2 at 852.8 eV from the Fermi level in NiAl (as given by Hsu et al., 1988).", "known_errors": "Our lab check was on faces of metals, clean and with atoms or small molecules. r²SCAN missed 19 measured shifts of the substrate's own top atoms by 0.07 eV on average, or 20% of their mean size (RPBE by 0.06 eV and PBEsol by 0.06 eV), and by 0.1 at most, and had the right sign in 15 of the 15 of 0.2 eV or more. It missed 34 binding energies by 0.20 eV on average, or 0.05% (RPBE by 0.26 eV and PBEsol by 0.27 eV), and by 0.7 at most. In a change of those from one species or surface to another it missed by 0.29 eV, or 23% of the changes' mean size. That met our own marks. It had no case like this one, with such a species on this sort of substrate, so these values' errors may be larger. The scale of Ni is set in a metallic crystal, and carries over to other materials less well. On such scales r²SCAN's binding energies of gases were off from measurements by -0.1 to +0.1 eV for Sn, -1.2 to -0.3 eV for Ti, -1.1 to -0.3 eV for Cr, +0.3 to +0.4 eV for Fe and +0.2 to +0.9 eV for Co (at most 0.3%), and no other element was tested. A distance between such a line and another element's has that error too, and shifts between like compounds should be surer. On the molecules by which we chose the PAW files, r²SCAN's shifts differed on average from those of all-electron PySCF, whose whole core relaxes, by 0.18 eV for Si (7%; 6 molecules; 0.11 eV in the final-state part alone), 0.09 eV for Cl (3%; 7 molecules; 0.03 eV in the final-state part alone), 0.05 eV for C (1%; 10 molecules; 0.03 eV in the final-state part alone) and 0.08 eV for Ni (8%; 3 molecules; 0.23 eV in the final-state part alone). In tests on Al, Cu or Ru, a line moved by 0.02 eV on average and 0.07 at most with the holes twice as far apart, at the same coverage (6 holes, in PBEsol); by 0.01 eV on average and 0.02 at most with a finer k-mesh (6 holes, in PBEsol); by 0.04 eV on average and 0.14 at most with a cutoff of 600 eV and exact projectors (6 holes, in r²SCAN). At the top of a tall species the holes' distance moved one by 0.11 eV. No thicker slab of a metal was tested. No shift of a surface species from a free molecule was checked against measurements, and such a one also has the error of the face's vacuum level. The lines are for this coverage, and include the field of the species in the other cells. In three PBEsol tests outside metals, a quarter of the coverage moved a line by 0.14 to 0.37 eV, or 14 to 27% of the species' change to the vacuum level. A line also depends on its structure: bonds 0.02 Å shorter moved one molecule's Hf 4f by 0.22 eV.", "substrate": {"about": "Its own lines are of a hole in a supercell of 96 atoms of the bulk crystal, at the slab's calculated lattice. The scales' crystals have lattices of their own, so even a pure metal's line can differ a little from the one that sets its scale.", "binding_energy_eV": {"Ni 2p3/2": {"r²SCAN": 853.74, "RPBE": 853.68, "PBEsol": 853.66}, "Si 2p3/2": {"r²SCAN": 99.57, "RPBE": 99.68, "PBEsol": 99.77}}, "clean_face's_work_function_eV": {"r²SCAN": 4.72, "RPBE": 4.54, "PBEsol": 4.73}, "work_function_with_the_species_in_r²SCAN_eV": 4.5}, "lines": [{"line": "Si 2p3/2", "atom": "Si1", "which_is": "Si in C3H9Si, bonded to 3 C, and to Si of the surface", "atoms_like_it_with_itself": 1, "bond_lengths_ang": {"C": [1.87, 1.87, 1.88], "surface Si": [2.37]}, "height_over_the_clean_face's_outermost_heavy_atom_ang": 2.5, "binding_energy_eV": {"r²SCAN": 99.43, "RPBE": 99.47, "PBEsol": 99.49}, "shifts": [{"from": "the substrate's own line", "eV": {"r²SCAN": -0.14, "RPBE": -0.2, "PBEsol": -0.27}, "initial-state_part_in_r²SCAN_eV": -1.22, "final-state_part_in_r²SCAN_eV": 1.08}, {"from": "free SiMe3Cl's Si bonded to 3 C and Cl", "eV": {"r²SCAN": -2.77, "RPBE": -2.8, "PBEsol": -2.67}, "initial-state_part_in_r²SCAN_eV": -0.35, "final-state_part_in_r²SCAN_eV": -2.42}], "in_r²SCAN": {"bader_charge_without_and_with_the_hole_e": [2.32, 1.02], "species'_gain_of_bader_electrons_with_the_hole": 1.16, "correction_for_the_hole's_images_already_included_eV": -0.05}}, {"line": "Cl 2p3/2", "atom": "Cl2", "which_is": "Cl, bonded to Si of the surface", "atoms_like_it_with_itself": 1, "bond_lengths_ang": {"surface Si": [2.11]}, "height_over_the_clean_face's_outermost_heavy_atom_ang": 2.0, "binding_energy_eV": {"r²SCAN": 198.69, "RPBE": 198.68, "PBEsol": 198.7}, "shifts": [{"from": "free SiMe3Cl's Cl bonded to Si", "eV": {"r²SCAN": -1.91, "RPBE": -2.04, "PBEsol": -1.89}, "initial-state_part_in_r²SCAN_eV": 0.74, "final-state_part_in_r²SCAN_eV": -2.65}], "in_r²SCAN": {"bader_charge_without_and_with_the_hole_e": [-0.77, -0.09], "species'_gain_of_bader_electrons_with_the_hole": 0.43, "correction_for_the_hole's_images_already_included_eV": -0.02}}, {"line": "C 1s", "atom": "C3", "which_is": "C in C3H9Si, bonded to 3 H and Si", "atoms_like_it_with_itself": 3, "bond_lengths_ang": {"H": [1.09, 1.09, 1.09], "Si": [1.87]}, "height_over_the_clean_face's_outermost_heavy_atom_ang": 3.0, "binding_energy_eV": {"r²SCAN": 283.61, "RPBE": 283.66, "PBEsol": 283.63}, "shifts": [{"from": "free SiMe3Cl's C bonded to 3 H and Si", "eV": {"r²SCAN": -1.82, "RPBE": -1.91, "PBEsol": -1.84}, "initial-state_part_in_r²SCAN_eV": 0.18, "final-state_part_in_r²SCAN_eV": -2.0}], "in_r²SCAN": {"bader_charge_without_and_with_the_hole_e": [-0.77, -1.41], "species'_gain_of_bader_electrons_with_the_hole": 0.75, "range_of_the_like_atoms'_initial-state_shifts_from_this_one_eV": [-0.02, 0.08], "correction_for_the_hole's_images_already_included_eV": -0.1}}, {"line": "Si 2p3/2", "atom": "Si4", "which_is": "surface Si bonded to 4 Ni and Si, and to Cl of the species", "atoms_like_it_with_itself": 1, "bond_lengths_ang": {"Ni": [2.26, 2.38, 2.42, 2.43], "Si": [2.48], "species Cl": [2.11]}, "height_over_the_clean_face's_outermost_heavy_atom_ang": 0.1, "binding_energy_eV": {"r²SCAN": 99.86, "RPBE": 99.91, "PBEsol": 100.01}, "shifts": [{"from": "the substrate's own line", "eV": {"r²SCAN": 0.29, "RPBE": 0.23, "PBEsol": 0.25}, "initial-state_part_in_r²SCAN_eV": 0.2, "final-state_part_in_r²SCAN_eV": 0.09}], "in_r²SCAN": {"bader_charge_without_and_with_the_hole_e": [0.86, 0.08], "correction_for_the_hole's_images_already_included_eV": 0.0}}, {"line": "Si 2p3/2", "atom": "Si5", "which_is": "surface Si bonded to 4 Ni and Si, and to Si of the species", "atoms_like_it_with_itself": 1, "bond_lengths_ang": {"Ni": [2.28, 2.4, 2.43, 2.47], "Si": [2.48], "species Si": [2.37]}, "height_over_the_clean_face's_outermost_heavy_atom_ang": 0.2, "binding_energy_eV": {"r²SCAN": 98.87, "RPBE": 99.0, "PBEsol": 99.13}, "shifts": [{"from": "the substrate's own line", "eV": {"r²SCAN": -0.69, "RPBE": -0.67, "PBEsol": -0.64}, "initial-state_part_in_r²SCAN_eV": -0.69, "final-state_part_in_r²SCAN_eV": 0.0}], "in_r²SCAN": {"bader_charge_without_and_with_the_hole_e": [0.05, -0.84], "correction_for_the_hole's_images_already_included_eV": 0.0}}], "agreement_of_the_functionals": {"shifts_whose_sign_they_agree_on": 6, "shifts_whose_sign_they_disagree_on": 0, "their_mean_span": "0.10 eV, or 8% of the shifts' mean size"}, "clean_face's_top_atoms'_binding_energies_in_r²SCAN_eV": ["Si bonded to 4 Ni and Si, 0.0 Å deep: 98.99", "Si bonded to 5 Ni, 0.0 Å deep: 99.49", "Si bonded to 6 Ni and Si, 1.7 Å deep: 99.35"], "structure": {"about": "In Å, with z along the outward normal. The atoms with lines are numbered, and the rest of the species and the slab's nearest atoms follow.", "cell_ang": [[10.179, 0.0, 0.0], [0.0, 11.095, 0.0], [0.0, 0.0, 21.0]], "atoms": ["Si1 0.00 0.00 0.00", "Cl2 5.33 -0.26 -0.44", "C3 1.77 0.36 0.51", "Si4 4.85 0.42 -2.37", "Si5 -0.25 0.39 -2.32", "C -0.48 -1.74 0.50", "H -0.37 -1.85 1.58", "H -1.52 -1.97 0.25", "H 0.16 -2.49 0.02", "C -1.17 1.23 0.80", "H -1.15 1.12 1.89", "H -0.88 2.26 0.56", "H -2.20 1.09 0.47", "H 2.08 1.35 0.17", "H 1.86 0.33 1.60", "H 2.47 -0.37 0.10", "Ni 3.13 1.89 -2.53", "Ni -1.95 1.91 -2.50", "Ni 3.25 -0.60 -3.80", "Ni -1.83 -0.61 -3.83", "Ni 5.71 2.67 -2.62", "Ni 5.79 -1.20 -3.92", "Ni 0.71 -1.20 -3.88", "Ni 0.62 2.68 -2.59", "Si 6.72 1.00 -3.89", "Si 1.58 1.00 -3.88", "Ni 0.59 -3.72 -2.46", "Si -2.81 -2.28 -2.52", "Si 4.13 2.89 -4.19", "Si -0.95 2.87 -4.18", "Si 2.29 -2.28 -2.48", "Si 4.85 -0.07 -5.68", "Si -0.23 -0.08 -5.67"]}, "run_times": ["the ground state of a slab in VASP, in PBEsol and then RPBE and then r²SCAN (94 atoms): 1,247 s on 16 vCPUs (AMD EPYC).", "a core hole of a slab in VASP, in PBEsol and then RPBE and then r²SCAN, 5 runs (94 atoms): 1,116 to 1,451 s each on 16 vCPUs (AMD EPYC, Intel Xeon)."]}